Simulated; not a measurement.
{"formula": "Ni7PtSi8", "space_group": "P-1", "property": "lattice thermal conductivity", "of": {"temperature_K": 300}, "method": {"name": "the phonons' Boltzmann equation with three-phonon, four-phonon and isotope scattering but none by electrons, and wave-like tunnelling between branches, on forces from r²SCAN", "program": "The DFT code, phono3py 4.13 and FourPhonon 1.3, with our own scripts for the force constants", "known_error": "In our test on six metals, against the lattice's part in published calculations that have the electrons' scattering, three came within 15% and three were about 2 to 4 times too high, and four carbides and nitrides that we checked for their high values were 4 to 9 times too high."}, "notes": ["The conductivity is the ordered model's. Scattering by disorder is left out, so the disordered alloy's may be several times lower, above all where it mixes unlike masses.", "The conductivity is a mean over directions, for the perfect lattice as it is at 0 K, whether or not that survives to this temperature.", "The force constants were fitted to the forces in 142 randomly displaced supercells, without the long-range forces of Born charges, which need a gap.", "In r²SCAN the crystal has no gap, or one of under 0.1 eV. Heat that electrons carry, which is most of a good metal's, is left out, and so is their scattering of phonons. In our test, InAs, InSb and black phosphorus, whose calculated gaps are under 0.1 eV, came within 13% of their measured conductivities. Cu, TiC and θ-TaN came within 15% of the lattice's part in published calculations that have that scattering, but W was 4 times as high. Al was about 2 to 3.5 times as high as published even without it. TiN, HfN, TaC and NbC, which were checked for their high values, were 4 to 9 times as high as published lattice parts.", "The strongest bonds set the cubic forces' share, which says little of a loosely held atom.", "The carriers' medians are weighted by the heat that each mode carries, and that of the free path needn't be the product of the other two. These medians follow whichever modes still carry the heat, so more scattering can raise them.", "Branches are counted from the lowest at each wavevector.", "The phonons' mesh has 175 wavevectors, and a listed mode's share of the heat is that of all its equivalent wavevectors together. The modes nearest Γ also stand for the longer waves that the mesh misses, so their shares, and those of the lowest frequencies, depend on the mesh.", "Tunnelling between branches is in the conductivity, and is left out of the shares of the heat and of the medians.", "The grains' walls are taken to scatter every phonon. The values by axis within one grain have the bulk crystal's tunnelling.", "This cell is nearly made up of copies of a smaller one, whose branches it folds together, so tunnelling's share isn't settled. In our test, on structures that a learned potential relaxed and with its forces, practically pure MgO, Si and AlN in cells of 16 to 64 atoms got 11 to 25% less conductivity than in their own cells, and up to 22% of it counted as tunnelling, against under 1%.", "The heat capacity and the diffusivity too are the vibrations' alone.", "The supercells' electrons are smeared by 0.2 eV, which weakens any anomaly that comes from the Fermi surface.", "Wavevectors q are in the reciprocal axes of the conventional cell.", "The values leave out spin–orbit coupling."], "caution": "Some of these results are doubtful; see the notes after them.", "values": {"conductivity_W_per_m_K": 4.9, "conductivity_by_axis_W_per_m_K": {"a": 5.1, "b": 5.1, "c": 4.7}, "principal_conductivities_W_per_m_K": [4.4, 5.1, 5.2], "isotopically_pure_conductivity_W_per_m_K": 4.9, "conductivity_in_100_nm_grains_W_per_m_K": 3.1, "conductivity_by_axis_within_one_100_nm_grain_W_per_m_K": {"a": 3.2, "b": 3.2, "c": 3.0}, "frequency_below_which_heat_is_carried_in_100_nm_grains_cm-1": {"50%": 67, "90%": 145}, "percent_of_heat_by_the_lowest_three_branches_in_100_nm_grains": 74, "lattice_thermal_diffusivity_mm2_per_s": 1.7, "isochoric_heat_capacity_MJ_per_m3_K": 2.94, "heat_carriers": {"median_free_path_nm": 59, "median_speed_km_per_s": 3.6, "median_lifetime_ps": 15, "percent_of_heat_capacity_that_carries_half_the_heat": 0.34}, "frequency_below_which_heat_is_carried_cm-1": {"50%": 60, "90%": 117}, "percent_of_heat_by_frequency_cm-1": {"0 to 40": 22, "40 to 60": 28, "60 to 80": 27, "80 to 100": 9, "100 to 120": 4, "120 to 140": 3, "140 to 160": 2, "over 160": 5}, "percent_of_heat_by_branch": {"1": 31, "2": 25, "3": 27, "4": 3, "5": 2, "6": 1, "7 to 96": 11}, "modes_that_carry_the_most_heat": [{"branch": 3, "at": "q = (1/7, 0, 0)", "equivalent_wavevectors": 2, "frequency_cm-1": 49, "speed_km_per_s": 6.6, "lifetime_ps": 27, "percent_of_heat": 4.5}, {"branch": 3, "at": "q = (1/7, −1/5, 0)", "equivalent_wavevectors": 2, "frequency_cm-1": 63, "speed_km_per_s": 5.8, "lifetime_ps": 20, "percent_of_heat": 3.2}, {"branch": 3, "at": "q = (0, 0, 1/5)", "equivalent_wavevectors": 2, "frequency_cm-1": 55, "speed_km_per_s": 5.1, "lifetime_ps": 27, "percent_of_heat": 3.2}, {"branch": 3, "at": "q = (0, 1/5, −1/5)", "equivalent_wavevectors": 2, "frequency_cm-1": 69, "speed_km_per_s": 6.2, "lifetime_ps": 16, "percent_of_heat": 3.1}, {"branch": 3, "at": "q = (1/7, 0, −1/5)", "equivalent_wavevectors": 2, "frequency_cm-1": 59, "speed_km_per_s": 6.2, "lifetime_ps": 17, "percent_of_heat": 3.1}, {"branch": 1, "at": "q = (1/7, 0, 0)", "equivalent_wavevectors": 2, "frequency_cm-1": 23, "speed_km_per_s": 3.7, "lifetime_ps": 58, "percent_of_heat": 3.0}, {"branch": 3, "at": "q = (0, 1/5, 0)", "equivalent_wavevectors": 2, "frequency_cm-1": 68, "speed_km_per_s": 6.0, "lifetime_ps": 16, "percent_of_heat": 2.8}, {"branch": 3, "at": "q = (1/7, 1/5, −1/5)", "equivalent_wavevectors": 2, "frequency_cm-1": 72, "speed_km_per_s": 5.9, "lifetime_ps": 15, "percent_of_heat": 2.4}], "heat_capacity_weighted_anharmonic_linewidth_percent_of_frequency": 1.2, "cubic_forces_at_classical_thermal_displacements_percent_of_harmonic": 17, "four_phonon_percent_of_heat_carrying_phonons_scattering": 2, "tunnelling_percent_of_conductivity": null}, "structure": {"cell": {"a": 7.656, "b": 7.673, "c": 8.5, "alpha": 114.29, "beta": 114.22, "gamma": 95.03}, "sites": [["Ni", "2i", 0.0292, 0.3394, 0.3762], ["Ni", "2i", 0.1637, 0.9691, 0.6253], ["Ni", "2i", 0.2244, 0.914, 0.1265], ["Ni", "2i", 0.279, 0.5909, 0.8706], ["Ni", "2i", 0.3424, 0.53, 0.3794], ["Ni", "2i", 0.4132, 0.2199, 0.1277], ["Ni", "2i", 0.4682, 0.1573, 0.6195], ["Pt", "2i", 0.0911, 0.2807, 0.8744], ["Si", "2i", 0.066, 0.6376, 0.386], ["Si", "2i", 0.1123, 0.1903, 0.1305], ["Si", "2i", 0.1407, 0.067, 0.3815], ["Si", "2i", 0.2114, 0.6211, 0.1369], ["Si", "2i", 0.3071, 0.8889, 0.8759], ["Si", "2i", 0.3626, 0.4452, 0.6254], ["Si", "2i", 0.4018, 0.3054, 0.8744], ["Si", "2i", 0.4431, 0.8617, 0.6256]], "relaxed_in": "r²SCAN", "starting_structure": "an ordered model of a disordered alloy, made by putting other elements into a structure from the Materials Project or the Crystallography Open Database and relaxing it with the learned potential PET-OMat"}, "ground_state": {"method": "r²SCAN", "program": "dft", "energy_above_hull_meV_per_atom": 6, "magnetic_order": "none"}, "notes_on_the_results": {"notes": ["Its phonons live so long that scattering by electrons, which is left out, may well dominate. So the conductivity may be several times too high, and fall too fast with temperature.", "The direction of the lowest principal value lies 7° from the normal to a and b.", "The conductivity would be 2% higher without four-phonon scattering, and unchanged in the relaxation-time approximation.", "Our own correction for the longest sound waves, which phono3py's mesh samples poorly, gives 20% of the conductivity.", "Tunnelling isn't calculated again for the mean values without four-phonon scattering, with one isotope of each element and in grains, but is held at 0.34 W/(m K).", "By the fitted force constants, the lowest optical mode at Γ is 91 cm⁻¹, with 85% of its kinetic energy on Pt; and the lowest mode of the waves that double the cell, at q = (0, 1/2, 1/2), is 68 cm⁻¹, with 54% of its kinetic energy on Pt, 27% on Ni and 19% on Si.", "A separate calculation of its harmonic spectrum, by frozen waves, found no imaginary mode at its own wavevectors."]}, "run_times": {"this_property": ["Drawing of randomly displaced supercells: 7 s on 4 vCPUs (AMD EPYC).", "r²SCAN single point, 146 runs: from 55 s (96 atoms, 18 k-points) to 5.0 min (160 atoms, 36 k-points) on 16 vCPUs (AMD EPYC), summing to 5.1 h.", "phono3py and FourPhonon, phonon Boltzmann transport with three-phonon scattering and randomly sampled four-phonon processes, after a fit of force constants to given forces (32 atoms, 175 three-phonon q-points): 31 min on 32 vCPUs (Intel Xeon).", "Together these used 98 vCPU-hours."]}}